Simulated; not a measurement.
{"formula": "BiScO3", "space_group": "Pnma", "property": "Seebeck coefficient against doping and temperature", "of": {"carriers": "holes"}, "method": {"name": "Boltzmann equation at a constant relaxation time, on HSE06's bands with spin–orbit coupling, as our own script fitted them to its levels and r²SCAN's", "program": "The DFT code and BoltzTraP2 26.3.1", "known_error": "In our only tests with gaps over 1 eV in r²SCAN, on three oxides and TiCoSb, whose gaps reach 2.2 eV, it fell short of all 14 measured coefficients, typically by a third. Our checks add no k-points between the lines that a note describes, so a value can occasionally be off by several times what they show, above all where many bands cross near an edge, as in a supercell."}, "notes": ["Each mass is that of one parabolic band with as many holes and the same conductivity or Seebeck coefficient.", "The values without an axis are for grains of all orientations side by side.", "While one sign of carrier conducts, the coefficient depends on how the relaxation time changes with energy, and not on its length. The second set of values has scattering in proportion to the density of states, which in doped crystals missed measurements by more, nearly always falling short, and sometimes had the wrong sign.", "Doping only moves the Fermi level in the static crystal's bands, which is crude at 10²¹ per cm³. Phonon drag and polarons are left out, and whether the crystal can be so doped or so heated isn't calculated.", "The remaining notes are on the crystal's structure and ground state.", "A crystal with this formula and space group has been made, but this one began from another, predicted structure, and needn't have the same arrangement of atoms.", "A real form can lie above another if it is made at high pressure or temperature. DFT can also misrank two forms, as r²SCAN puts rutile above anatase, and hcp Co above bcc.", "With spin–orbit coupling a gap in r²SCAN is usually too narrow, so it needn't be nearer the real one than the gap without."], "caution": "Some of these results are doubtful; see the notes after them.", "values": {"net_doping_per_cm3": [1e+18, 1e+19, 1e+20, 1e+21], "seebeck_coefficient_microvolt_per_K": {"300 K": [695, 497, 302, 123], "600 K": [770, 572, 374, 180], "900 K": [805, 607, 409, 211]}, "seebeck_coefficient_with_scattering_by_density_of_states_microvolt_per_K": {"300 K": [641, 443, 251, 93], "600 K": [730, 532, 335, 146], "900 K": [774, 576, 378, 184]}, "seebeck_coefficient_by_axis_microvolt_per_K": {"a": {"300 K": [673, 475, 280, 106], "600 K": [749, 551, 353, 161], "900 K": [789, 591, 392, 197]}, "b": {"300 K": [697, 499, 303, 122], "600 K": [770, 571, 373, 179], "900 K": [804, 605, 407, 209]}, "c": {"300 K": [720, 522, 327, 145], "600 K": [793, 595, 397, 200], "900 K": [824, 626, 427, 228]}}, "conductivity_over_relaxation_time_1e18_per_ohm_m_s": {"300 K": [0.017, 0.17, 1.6, 15], "600 K": [0.014, 0.14, 1.4, 13], "900 K": [0.012, 0.12, 1.2, 11]}, "conductivity_over_relaxation_time_by_axis_1e18_per_ohm_m_s": {"a": {"300 K": [0.012, 0.12, 1.1, 9.0], "600 K": [0.0083, 0.083, 0.81, 7.1], "900 K": [0.0063, 0.063, 0.63, 5.7]}, "b": {"300 K": [0.03, 0.3, 3.0, 28], "600 K": [0.026, 0.26, 2.5, 24], "900 K": [0.021, 0.21, 2.1, 20]}, "c": {"300 K": [0.0078, 0.079, 0.79, 8.5], "600 K": [0.0081, 0.081, 0.81, 8.2], "900 K": [0.0075, 0.075, 0.75, 7.3]}}, "fermi_level_below_the_valence_band_top_eV": {"300 K": [-0.14, -0.08, -0.02, 0.06], "600 K": [-0.35, -0.23, -0.11, 0.03], "900 K": [-0.57, -0.39, -0.21, -0.02]}, "conductivity_mass_in_electron_masses": {"300 K": [1.7, 1.7, 1.7, 1.9], "600 K": [2.0, 2.0, 2.0, 2.2], "900 K": [2.4, 2.4, 2.4, 2.6]}, "seebeck_mass_in_electron_masses": {"300 K": [4.8, 4.8, 4.8, 4.7], "600 K": [4.3, 4.3, 4.2, 4.0], "900 K": [3.7, 3.7, 3.7, 3.5]}, "highest_power_factor_over_relaxation_time_1e10_W_per_m_K2_s": {"300 K": 24, "600 K": 42, "900 K": 49}, "doping_at_that_power_factor_per_cm3": {"300 K": 7e+20, "600 K": 1e+21, "900 K": 1e+21}, "seebeck_coefficient_at_that_power_factor_microvolt_per_K": {"300 K": 154, "600 K": 180, "900 K": 211}, "gap_of_these_bands_eV": 3.52}, "structure": {"cell": {"a": 5.866, "b": 8.035, "c": 5.549}, "sites": [["Bi", "4c", 0.0402, 0.25, 0.4898], ["Sc", "4a", 0, 0, 0], ["O", "4c", 0.4644, 0.25, 0.6166], ["O", "8d", 0.1907, 0.555, 0.6822]], "relaxed_in": "r²SCAN", "starting_structure": "a calculated one from the Alexandria database"}, "ground_state": {"method": "r²SCAN", "program": "dft", "energy_above_hull_meV_per_atom": 36, "magnetic_order": "none"}, "notes_on_the_results": {"notes": ["The bands are r²SCAN's, corrected by a fit to HSE06's own levels at 38 k-points. Near the edges the fit misses a point that is left out of it by about 6 meV, on average.", "The bands have a gap of 3.52 eV, against a gap of 2.90 eV in r²SCAN with spin–orbit coupling.", "Within 0.3 eV of their top, the valence bands have maxima at a point near k = (0.33, 0, 0.17) (4 valleys), at the zone-boundary point k = (0.5, 0, 0) (one valley, 0.03 eV lower) and at a point near k = (0.08, 0.5, 0.1) (4 valleys, 0.29 eV lower). Here k is in the reciprocal axes of the conventional cell. Valleys with a barrier of under 15 meV between them count as one. Where two bands cross, the interpolation can make the crossing look like a valley.", "The sums count the calculated bands' states within 1.2 eV of the band edges, with BoltzTraP2's limit on the Fermi function's argument (fd._FD_XMAX) set to 60. For the second set, our script finds the mean squared velocity at each energy in bins of 0.005 meV, on up to eight randomly shifted k-meshes.", "BoltzTraP2 interpolated the bands from 824 k-points that symmetry leaves distinct, and misses further points near the edges by about 1 meV. The crystal's lattice planes lie up to 8.0 Å apart, so each k-point near a band edge was put on a line of 12 across the zone, at right angles to those planes. As a check, the sums were repeated with lines of half as many, and with a Fourier series that is smoother from one line to the next, each time with other random shifts. That changes the given tables of Seebeck coefficients and conductivities by 4% or less, with a coefficient's size taken as at least 86 μV/K and at most 500.", "The highest power factor is sought among the dopings of 10¹⁷ to 10²¹ per cm³ that give the coefficient the carriers' own sign, and leave the Fermi level within 0.5 eV of the gap. At 600 and 900 K it is still rising at one of those limits.", "The remaining notes are on the crystal's structure and ground state.", "Another structure of this formula, one from the Materials Project in space group C2/c, lies 11 meV per atom below the crystal.", "Without spin–orbit coupling, a wide gap in r²SCAN of an oxide of Bi is typically within about 10% of the measured edge of absorption."]}, "run_times": {"this_property": ["r²SCAN+SOC single point with band energies, 8 runs (20 atoms, 36 k-points): from 16 s (bands at 8 k-points) to 57 s (bands at 61 k-points) on 16 vCPUs (Intel Xeon), summing to 5.0 min.", "Gaussian-process model of a hybrid's correction to the bands, 3 runs: 2 s each on 4 vCPUs (AMD EPYC), summing to 6 s.", "HSE06+SOC single point with band energies, 3 runs (20 atoms, 18 k-points, light settings): from 1.7 min (bands at 12 k-points) to 2.1 min (bands at 9 k-points) on 32 vCPUs (Intel Xeon), summing to 5.6 min.", "r²SCAN+SOC single point with band energies, 7 runs (20 atoms, 36 k-points): from 34 s to 60 s (both of those: bands at 79 k-points) on 16 vCPUs (Intel Xeon), summing to 5.2 min.", "BoltzTraP2, band interpolation and Boltzmann transport, 3 runs (20 atoms, 8 bands): from 27 s to 34 s (both of those: 824 irreducible k-points) on 4 vCPUs (AMD EPYC), summing to 91 s.", "BoltzTraP2, band interpolation and search for valleys (20 atoms, 8 bands, 278 irreducible k-points): 6 s on 4 vCPUs (AMD EPYC).", "Together these used 5.8 vCPU-hours."]}}